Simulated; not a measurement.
{"formula": "SrSO4", "space_group": "Pnma", "property": "an insulator's onset of absorption, refractive index and limiting solar efficiency", "method": {"name": "an absorption spectrum, starting from the crystal as relaxed in r²SCAN", "program": "dft", "settings": {"gap": "own", "wavelength": 589, "thickness": 500}, "run_in": "r²SCAN", "by_quantity": ["optical gap: r²SCAN with independent particles and r²SCAN's gap, where absorption reaches 1 per μm; by direct transitions alone, 0.80 eV above the indirect gap", "birefringence: r²SCAN with independent particles and r²SCAN's gap, at 589 nm; in size", "birefringence: r²SCAN with independent particles and r²SCAN's gap, at long wavelengths; in size", "electronic permittivity: r²SCAN with independent particles and r²SCAN's gap; a mean over directions", "refractive index: r²SCAN with independent particles and r²SCAN's gap, at 589 nm; a mean over directions", "refractive index: r²SCAN with independent particles and r²SCAN's gap, at long wavelengths; a mean over directions"], "in_general": "Direct transitions are summed as independent particles, usually on r²SCAN's bands, and all are moved by one shift, to the chosen method's least direct gap. Excitons, local fields, phonons and spin–orbit coupling are left out. Abbe numbers are typically a quarter too high, and absorption near the edge is often only half the measured. The DFT code gives the shifted dielectric function and the gap's transitions, from few k-points, since it interpolates by k·p theory. Our own scripts work out the absorption, indices, Kane energy and a film's limiting efficiency under NREL's ASTM G173 spectrum."}, "structure": {"cell": {"a": 8.361, "b": 5.353, "c": 6.884}, "sites": [["Sr", "4c", 0.1838, 0.25, 0.1572], ["S", "4c", 0.0629, 0.25, 0.6842], ["O", "4c", 0.1952, 0.25, 0.5421], ["O", "4c", 0.4057, 0.25, 0.9095], ["O", "8d", 0.0781, 0.0249, 0.8104]], "relaxed_in": "r²SCAN", "starting_structure": "a measured one from the Crystallography Open Database"}, "values": {"photon_energy_at_which_absorption_reaches_1_per_μm_in_eV": "7.78 (by direct transitions alone, 0.80 eV above the indirect gap)", "height_of_the_onset_of_absorption_above_the_band_gap_in_eV": 0.8, "Kane_energy_of_the_transition_across_the_least_direct_gap_in_eV": 0.22, "spread_of_the_onset_of_absorption_between_polarisations_in_eV": 0.45, "absorption_coefficient_at_589_nm_in_per_μm": 0, "limiting_solar_efficiency_of_a_film_500_nm_thick_in_%": 0, "refractive_index_at_589_nm": 1.71, "refractive_index_at_589_nm_if_that_lies_below_the_direct_gap": 1.71, "long-wave_refractive_index_by_independent_particles": 1.69, "electronic_permittivity_by_independent_particles": 2.87, "birefringence_at_589_nm": 0.022, "birefringence_at_589_nm_if_that_lies_below_the_direct_gap": 0.022, "long-wave_birefringence_by_independent_particles": 0.022, "Abbe_number": 68.3}, "notes_on_the_results": {"notes": ["Optical spectrum by independent particles, in the DFT code with r²SCAN, without excitons, local fields, phonons or spin–orbit coupling. The least direct gap is the same as in r²SCAN, 7.05 eV. The band gap in r²SCAN is 6.98 eV, and without phonons nothing is absorbed between the two.", "The transition across r²SCAN's least direct gap, at Γ, is weak: its Kane energy 2|p|²/m is 0.22 eV, as a mean over polarisations (0.00 along a, 0.66 along b and 0.00 along c). The first one at that point whose mean Kane energy is 1 eV or more lies 1.13 eV higher.", "Averaged over polarisations, absorption reaches 1 per μm (10⁴ cm⁻¹) at 7.78 eV, which is 0.80 eV above the band gap of 6.98 eV, and 10 per μm at 8.19 eV. At 589 nm (2.10 eV) there is none. Direct absorption that is under 1 per μm, but can still matter in a thick piece, begins at the least direct gap of 7.05 eV.", "Some polarisation reaches 1 per μm at 7.61 eV, and at 8.06 eV all of them do, a spread of 0.45 eV. By axis, it is first reached at 7.83 eV along a, 7.61 eV along b and 8.06 eV along c.", "Up to 14 eV, the mean ε₂ has peaks of 3.1 at 9.1 eV and 4.6 at 11.1 eV.", "With the ions held, the mean permittivity is 2.87 in the static limit, for a long-wave index of 1.69 and a birefringence of 0.022. At 589 nm the mean refractive index is 1.71 (1.72 along a, 1.70 along b and 1.71 along c), with a birefringence of 0.022. The mean index rises by 0.0104 from 656 to 486 nm, for an Abbe number of 68.3.", "So wide a gap takes little sunlight: a film 500 nm thick would have a limiting efficiency of 0.0%."]}, "run_times": {"this_calculation": ["r²SCAN single point with independent-particle optics, 2 runs (24 atoms, 60 k-points): 20 s (1 k-point for the optics, 72 empty bands) and 4.3 min (98 empty bands) on 4 vCPUs."]}}